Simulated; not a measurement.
{"formula": "Eu2TiSbO7", "space_group": "Ima2", "property": "Mössbauer parameters", "of": {"nucleus": "121Sb"}, "method": {"name": "r²SCAN", "program": "dft", "known_error": "In our tests its isomer shifts missed 16 measured ones by 0.5 mm/s on average, and its quadrupole couplings missed 83 measured ones of various elements, three of them Sb's, by 10% in the median."}, "notes": ["The parameters are for atoms at rest. Velocities are for the γ ray of 37.13 keV. The coupling is eQVzz, for the ground level's tabulated quadrupole moment Q of −543 mb (Stone, IAEA, INDC(NDS)-0833, 2021).", "The hyperfine field rests on the calculated magnetic order, leaves out its orbital and dipolar parts, and isn't given as a value. At Sb in Pd₂MnSb it was 15% too large (Phys. Rev. C 13, OSTI 7362589).", "The isomer shift is against InSb, from the density at the nucleus by a straight line that is fitted to the measured shifts of 16 sites. In our tests that line put InSb itself at +0.47 mm/s, and not at zero. How well it ranks similar crystals hasn't been tested.", "Spin–orbit coupling is left out, which can move the gradients at and beside Eu and Sb. In our tests it moved some heavy elements' by next to nothing, and Bi's in Bi₂Se₃ by over half.", "The gradients are those of the magnetic state, whose order, uneven filling of the orbitals or slight distortion can give a site a gradient or an asymmetry that the structure's symmetry forbids.", "The remaining notes are on the crystal's structure and ground state.", "r²SCAN can make the volume of a compound of divalent Eu 5% too small. It also binds trivalent Eu too weakly, by about 0.6 eV for each Eu atom beyond its usual error, in our test against measurement.", "r²SCAN can choose the wrong magnetic order in a metal."], "caution": "The crystal's structure or ground state is in some doubt; see the notes after the results.", "structure": {"cell": {"a": 7.37, "b": 10.399, "c": 7.38}, "sites": [["Eu", "4a", 0, 0, 0], ["Eu", "4b", 0.25, 0.2496, 0.2515], ["Ti", "4b", 0.25, 0.7448, 0.7341], ["Sb", "4a", 0, 0, 0.5016], ["O", "4b", 0.25, 0.0758, 0.5014], ["O", "4b", 0.25, 0.1252, 0.001], ["O", "4b", 0.25, 0.6816, 0.5045], ["O", "8c", 0.0526, 0.6244, 0.805], ["O", "8c", 0.0534, 0.625, 0.1973]], "relaxed_in": "r²SCAN", "starting_structure": "a guess, made by putting other elements into another crystal's structure, and relaxing or resizing it with learned potentials"}, "values": {"sites": {"Sb": {"isomer_shift_mm_per_s": 8.06, "quadrupole_coupling_mm_per_s": -3.19, "Vzz_1e21_V_per_m2": 7.27, "asymmetry": 0.2, "Vzz_axis": "towards a neighbouring O", "contact_hyperfine_field_T": null}}}, "ground_state": {"method": "r²SCAN", "program": "dft", "energy_above_hull_meV_per_atom": 0, "magnetic_order": "ferromagnetic"}, "notes_on_the_results": {"notes": ["At Sb the calculation gives a contact hyperfine field of +12.8 T, counted as positive along the crystal's net spin moment.", "By Löwdin's projections, Sb's valence shell holds 0.97 s and 1.75 p electrons, of which the p orbital along the axis of Vzz holds 0.58 electrons, and the two across it 0.58 each on average. These counts move charge from anions to cations, so they compare only between sites with like neighbours, and to about 0.03 electron. In our tests an imbalance of under 0.2 electron followed the gradient poorly. In a few test crystals an s electron was worth about −19 mm/s of shift, and a p electron +1.", "The remaining notes are on the crystal's structure and ground state.", "Its Eu has a moment of about 6 μB, which marks it as trivalent, or nearly so. The real trivalent ion has no moment in its ground state, since its orbital moment, which is left out here, cancels its spin. r²SCAN also puts its one empty majority-spin 4f level at or just above the Fermi level, which closes any real gap or makes it far too narrow.", "The ground state's Fermi level lies about 0.1 eV above a gap of about 0.3 eV, with 2 electrons between them for every 22 atoms. r²SCAN puts europium's filled 4f states too high, which often closes a gap, and then makes its magnetic order unreliable. In that functional the crystal's electrons nearly fill whole bands, so the real one may well be a semiconductor."]}, "run_times": {"this_property": ["r²SCAN single point with electric field gradients, with its SCF unconverged (22 atoms, 9×9×9 k-mesh, spin-polarised): 32 min on 16 vCPUs (Intel Xeon).", "r²SCAN single point with electric field gradients (22 atoms, 9×9×9 k-mesh, spin-polarised): 21 min on 32 vCPUs (Intel Xeon).", "r²SCAN single point with electric field gradients (22 atoms, 300 k-points, spin-polarised): 20 min on 16 vCPUs (Intel Xeon).", "r²SCAN single point (22 atoms, 384 k-points, spin-polarised): 27 min on 16 vCPUs (Intel Xeon).", "Together these used 32 vCPU-hours."]}}